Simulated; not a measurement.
{"formula": "CdIn2O4", "space_group": "Fd-3m", "property": "the gap and the moments in a hybrid functional", "method": {"name": "a hybrid functional, starting from the crystal as relaxed in r²SCAN", "program": "dft", "settings": {"hybrid": "r2SCANh"}, "run_in": "r²SCANh", "as_run": ["The DFT code calculated the crystal as relaxed in r²SCAN, with no atom moved, in r²SCANh, which has 10% exact exchange at every range, with the rest of exchange and correlation from r²SCAN."], "in_general": "Bands and any moments are made self-consistent in the hybrid from the ground state's magnetic order, with atoms held and without spin–orbit coupling. The less a crystal screens, the more exact exchange it needs. In our tests against 125 nonmagnetic solids' measured gaps, HSE06 was mostly nearer where PBE0 gave under 5 eV, which averaged 0.5 too wide. PBE0 was nearer above. Beyond 6.5 eV both fell short. The DFT code gives the levels and the moments, and our own scripts find the band edges among them.", "caveats": ["It is calculated as a normal spinel, with all the Cd on the tetrahedral sites. Real samples can be partly inverted."]}, "notes": ["The DFT code calculated the crystal as relaxed in r²SCAN, with no atom moved, in r²SCANh, which has 10% exact exchange at every range, with the rest of exchange and correlation from r²SCAN."], "values": {"band_gap_by_r²SCANh_in_eV": 2.35}, "structure": {"origin_choice": 2, "cell": {"a": 9.201}, "sites": [["Cd", "8a", 0.125, 0.125, 0.125], ["In", "16d", 0.5, 0.5, 0.5], ["O", "32e", 0.2631, 0.2631, 0.2631]], "relaxed_in": "r²SCAN", "starting_structure": "a measured one from the Crystallography Open Database"}, "notes_on_the_results": {"notes": ["Band gap (r²SCANh): 2.35 eV, indirect, from L to Γ. The least direct gap is 2.42 eV, at Γ. r²SCAN's own gap is 1.57 eV, and its least direct gap is 1.63 eV."]}, "run_times": {"this_calculation": ["r²SCANh single point (14 atoms, 4×4×4 k-mesh): 15 s on 16 vCPUs (AMD EPYC)."]}}